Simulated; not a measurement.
{"formula": "AlSiO3(OH)", "space_group": "P2_1/c", "property": "dielectric response", "method": {"name": "r²SCAN perturbation theory, at 0 K", "program": "dft"}, "notes": ["Harmonic stretches of bonds to H lie several per cent above the real ones.", "Any group that turns in the real crystal, and would add to the static permittivity, is held here in one orientation.", "The indices and the reflectance, at normal incidence, hold well below the gap and above the vibrations, and the polarisability is by Clausius and Mossotti's relation. A single permittivity is a mean over directions, and the single index and the reflectance follow from the mean electronic permittivity. The principal indices are listed lowest first, and the birefringence is their spread.", "Tensors have x along a and y in the plane of a and b, and a Born tensor is that of the atom at its site's listed position, with a row for each direction of the field. An element's sites are numbered in the structure's order.", "The listed frequencies are harmonic, at Γ and transverse, with each degenerate set given once. Stability away from Γ wasn't calculated.", "The remaining notes are on the crystal's structure and ground state.", "The measured crystal that matches it was made under high pressure, and may be only metastable at normal pressure.", "The gap in r²SCAN is typically 20 to 30% too narrow, by our tests."], "values": {"static_permittivity": 9.53, "electronic_permittivity": 3.04, "ionic_permittivity": 6.49, "refractive_index": 1.74, "principal_refractive_indices": [1.73, 1.749, 1.753], "birefringence": 0.024, "reflectance_below_the_gap": 0.073, "electronic_polarisability_Å3_per_formula_unit": 5.21, "static_permittivity_tensor": [[10.9, 0, 0.78], [0, 9.61, 0], [0.78, 0, 8.12]], "electronic_permittivity_tensor": [[3.01, 0, -0.03], [0, 3.07, 0], [-0.03, 0, 3.04]], "born_charges_e": [{"site": "Al", "mean": 3.01, "tensor": [[3.1, 0.06, 0.04], [0.08, 2.8, -0.06], [0.08, 0.01, 3.14]]}, {"site": "H", "mean": 0.77, "tensor": [[0.51, -0.3, -0.14], [-0.35, 1.3, 0.37], [-0.13, 0.28, 0.49]]}, {"site": "Si", "mean": 3.76, "tensor": [[3.75, 0.17, -0.11], [0.29, 3.67, 0.13], [-0.17, 0.04, 3.87]]}, {"site": "O1", "mean": -1.78, "tensor": [[-1.71, -0.14, 0.07], [-0.1, -2.06, 0], [0.02, 0.05, -1.56]]}, {"site": "O2", "mean": -1.95, "tensor": [[-1.88, 0.14, -0.09], [0.1, -1.96, -0.07], [-0.08, -0.17, -2.0]]}, {"site": "O3", "mean": -1.89, "tensor": [[-1.84, 0.42, 0.11], [0.41, -1.73, 0.11], [0.18, 0.13, -2.09]]}, {"site": "O4", "mean": -1.93, "tensor": [[-1.93, -0.63, 0.13], [-0.63, -2.01, -0.01], [0.11, 0.02, -1.85]]}], "infrared_active_frequencies_cm-1": [243, 272, 308, 308, 316, 325, 337, 378, 387, 445, 445, 452, 459, 483, 512, 519, 532, 548, 553, 565, 592, 624, 630, 634, 635, 662, 692, 730, 781, 798, 823, 853, 880, 1102, 1105, 1256, 1272, 2950, 2962], "permittivity_that_each_adds": [1.14, 0.12, 0.11, 0.0, 0.06, 0.19, 0.06, 0.01, 0.04, 0.53, 0.21, 0.28, 0.34, 0.0, 0.73, 0.17, 0.08, 0.21, 0.01, 0.81, 0.2, 0.0, 0.23, 0.0, 0.07, 0.1, 0.07, 0.02, 0.24, 0.19, 0.01, 0.02, 0.07, 0.01, 0.04, 0.05, 0.01, 0.02, 0.05], "other_optical_frequencies_cm-1": [204, 240, 243, 276, 287, 329, 342, 347, 356, 374, 414, 441, 446, 448, 474, 483, 489, 497, 526, 528, 543, 550, 602, 608, 621, 651, 654, 707, 707, 719, 776, 822, 827, 888, 890, 933, 1087, 1110, 1254, 1263, 2964, 2966], "highest_polar_longitudinal_frequency_cm-1": 3045}, "measured": ["Measured on Al2Si2O6(OH)2 (pianlinite): refractive index 1.539 (at 589 nm, single value)."], "structure": {"cell": {"a": 7.002, "b": 4.373, "c": 9.185, "beta": 129.99}, "sites": [["Al", "4e", 0.1397, 0.029, 0.4353], ["H", "4e", 0.1373, 0.5359, 0.6878], ["Si", "4e", 0.4076, 0.0265, 0.8199], ["O", "4e", 0.1307, 0.7037, 0.7592], ["O", "4e", 0.1376, 0.1945, 0.6243], ["O", "4e", 0.3734, 0.1886, 0.9796], ["O", "4e", 0.3938, 0.7007, 0.1535]], "relaxed_in": "r²SCAN", "starting_structure": "a measured one from the Crystallography Open Database"}, "ground_state": {"method": "r²SCAN", "program": "dft", "energy_above_hull_meV_per_atom": 63, "magnetic_order": "none"}, "notes_on_the_results": {"notes": ["Of the 6.49 that the ions add to the mean permittivity, 1.14 comes from the vibration at 243 cm⁻¹ (kinetic energy 55% O, 26% Si and 17% Al), 0.81 from that at 565 cm⁻¹ (59% O, 27% Al and 13% Si) and 0.73 from that at 512 cm⁻¹ (71% O, 15% Si and 13% Al). The polar vibrations' mean frequency, weighted by what each adds and taken over inverse squares, is 394 cm⁻¹.", "The lowest optical vibration's kinetic energy is 44% O, 28% Al and 28% Si, and the highest one's 94% H.", "The structure's symmetry forbids piezoelectricity."], "on_the_method": {"known_error": "In our tests against measurements, in r²SCAN, electronic permittivities of main-group and closed-shell compounds were typically 4% too high (65 crystals), and static ones under 20 were 4% off (85, mostly measured at room temperature), but no tested crystal was molecular or hydrogen-bonded."}}, "run_times": {"this_property": ["r²SCAN DFPT Γ-point phonons, permittivity and Born charges with their ground state (28 atoms, 48 k-points, further k-points of its own for the field's response): 70 s on 16 vCPUs (Intel Xeon)."]}}